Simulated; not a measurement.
{"formula": "Ba2IrBiN", "space_group": "P4/mmm", "property": "relaxed structure and formation energy", "method": {"name": "r²SCAN+rVV10", "program": "dft"}, "notes": ["A learned potential took the relaxation's first steps, and DFT finished it. No distortion of lower symmetry was looked for, except any that an order of spins or orbitals brings, so the crystal may be unstable against one.", "The hull is built from a list of measured and predicted phases of these elements, in the same method. Most of those were relaxed by a learned potential and then loosely by DFT, which in a few left the potential's cell as it was.", "In our tests the cohesive energies of 22 transition metals missed by 0.4 eV per atom on average, and a compound carries its elements' errors in proportion.", "Without spin–orbit coupling, which lowers free atoms of Tl, Pb, Bi and Po, the cohesive energy is too high.", "The states at the Fermi level are averaged over about 0.1 eV.", "The formation energy is relative to bcc Ba, fcc Ir, rhombohedral Bi and N₂ molecules.", "Our list of phases has no other structure of this formula, so none was compared."], "values": {"formation_energy_eV_per_atom": -0.809, "energy_above_hull_meV_per_atom": 60, "cohesive_energy_eV_per_atom": 4.69, "band_gap_eV": 0.0, "states_at_fermi_level_per_eV_per_atom": 0.32, "unenhanced_sommerfeld_coefficient_mJ_per_K2_per_mol_of_atoms": 0.75, "density_g_per_cm3": 8.24, "volume_Å3_per_atom": 27.81, "magnetic_order": "none", "formation_energy_with_spin_orbit_eV_per_atom": -0.813, "band_gap_with_spin_orbit_eV": 0.0, "states_at_fermi_level_with_spin_orbit_per_eV_per_atom": 0.27, "dimensions_of_bonding": 3, "is_polar": false, "nearest_neighbours_Å": {"Ir–N": 1.86, "Ba–N": 3.06, "Ba–Bi": 3.58}, "neighbours": {"Ba": "2 N at 3.06 Å (180° apart), 4 Ir at 3.58 Å and 4 Bi at 3.58 Å", "Ir": "2 N at 1.86 Å (180° apart) and 8 Ba at 3.58 Å", "Bi": "8 Ba at 3.58 Å", "N": "2 Ir at 1.86 Å (180° apart) and 4 Ba at 3.06 Å [NIr₂Ba₄ octahedron, uneven bonds]"}, "shortest_distances_of_other_pairs_Å": {"Ba–Ba": 3.72, "Ir–Ir": 3.72, "Bi–Bi": 3.72}, "lowest_mixture_of_other_formulas": [{"formula": "BaIrN", "space_group": "P4/mmm", "share_of_atoms": 0.6, "formation_energy_eV_per_atom": -0.712, "structure_is_from": "our own calculations"}, {"formula": "Ba11Bi10", "space_group": "Immm", "share_of_atoms": 0.323, "formation_energy_eV_per_atom": -1.142, "structure_is_by_analogy": true}, {"formula": "Ba2Bi3", "space_group": "Immm", "share_of_atoms": 0.077, "formation_energy_eV_per_atom": -0.952, "structure_is_from": "the Materials Project"}], "energy_above_that_mixture_meV_per_atom": 60}, "structure": {"cell": {"a": 6.117, "c": 3.716}, "sites": [["Ba", "2e", 0, 0.5, 0.5], ["Ir", "1a", 0, 0, 0], ["Bi", "1c", 0.5, 0.5, 0], ["N", "1b", 0, 0, 0.5]], "relaxed_in": "r²SCAN+rVV10", "before_relaxation": {"source": "a calculated one from the Alexandria database", "space_group": "P4/mmm", "cell": {"a": 6.22, "c": 3.759}, "sites": [["Ba", "2e", 0, 0.5, 0.5], ["Ir", "1a", 0, 0, 0], ["Bi", "1c", 0.5, 0.5, 0], ["N", "1b", 0, 0, 0.5]]}}, "notes_on_the_results": {"notes": ["The values with spin–orbit coupling rest on a further run, with no atom moved. All the others leave it out. The coupling's change in the states at the Fermi level is only rough, above all near a band's edge, since its tetrahedra aren't corrected for the bands' curvature.", "No lower state came from starting with parallel or opposed spins."], "on_the_method": {"known_error": "On compounds with a large volume per atom in our tests, it missed measured formation enthalpies by 0.06 eV per atom and volumes by 1.7% on average. Its competing phases and elements may have used any of our builds. Put on one zero, their energies agreed within 0.13 meV per atom in nine of ten, but about one magnetic run in fifty ended in another state."}}, "run_times": {"relaxation_and_ground_state": ["The learned potential PET-MAD, first guess at the structure, which DFT may not use (5 atoms): 12 s on 4 vCPUs (Intel Xeon).", "r²SCAN+rVV10 single point, 11 runs: from 7 s (5 atoms, 250 k-points, light settings) to 18 s (10 atoms, 112 k-points, spin-polarised, light settings) on 4 vCPUs (AMD EPYC), summing to 2.1 min.", "r²SCAN+rVV10 relaxation (5 atoms, 250 k-points, 5 steps): 13 s on 4 vCPUs (AMD EPYC).", "r²SCAN+rVV10 relaxation (5 atoms, 576 k-points, 4 steps): 6 s on 16 vCPUs (AMD EPYC).", "r²SCAN+rVV10 single point with band energies (5 atoms, 350 k-points, bands at 168 k-points): 10 s on 4 vCPUs (AMD EPYC).", "r²SCAN+rVV10 single point with density of states (5 atoms, 128 k-points, 1,024-point k-mesh for the density of states): 10 s on 4 vCPUs (AMD EPYC).", "r²SCAN+rVV10+SOC single point with density of states (5 atoms, 128 k-points, 1,024-point k-mesh for the density of states): 14 s on 16 vCPUs (AMD EPYC).", "Together these used 17 vCPU-minutes."]}}